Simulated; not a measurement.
{"formula": "CuAl", "space_group": "Pmma", "property": "optical response and colour of a metal", "method": {"name": "r²SCAN", "program": "dft", "known_error": "In our tests on 21 metals, its reflectance near 633 nm missed the measured one by 4 percentage points in the median, but by 19 to 28 in copper, TiN and AuAl₂, and in an earlier test by 38 in VN."}, "notes": ["The spectrum is that of independent particles, without local fields or spin–orbit coupling. The free electrons' damping isn't calculated, but taken as 0.1 eV. The transitions between bands are smeared by 0.1 eV, and their lifetimes, which would smooth peaks and dips, are left out.", "A reflectance is a flat surface's at normal incidence, and the colour is that of its mirror reflection in daylight. They and ε are means over polarisations. The film is free-standing and has that mean ε, and the sunlight is AM1.5G. The sphere is far smaller than the wavelength, and a value for a range is a mean over photon energy.", "r²SCAN puts the filled d bands of Cu too high, so any transitions from them begin too low, in a true metal by some tenths of an eV.", "The lowest plasmon is taken as the first energy at which ε₁ rises through zero with an ε₂ under 2, or under 5 if that zero is sharp."], "caution": "The crystal's structure or ground state is in some doubt; see the notes after the results.", "values": {"unscreened_plasma_energy_of_free_electrons_eV": 5.73, "least_unscreened_plasma_energy_over_polarisations_eV": 5.49, "polarisation_of_plasmon_and_onset": "along a", "lowest_plasmon_eV": null, "interband_onset_eV": null, "reflectance_percent": {"450 nm": 74, "550 nm": 71, "633 nm": 68, "650 nm": 68}, "permittivity_at_633_nm": {"ε1": -5.3, "ε2": 46}, "interband_ε2": {"0.5 eV": 56, "0.75 eV": 65, "1 eV": 41, "1.25 eV": 35, "1.5 eV": 38, "2 eV": 45, "3 eV": 16, "5 eV": 5.6}, "plasmonic_quality_−ε1/ε2_at_633_nm": 0.12, "colour_CIELAB": {"L*": 87, "a*": -1, "b*": -3, "C*": 3}, "sunlight_absorbed_by_an_opaque_piece_percent": 30, "daylight_through_a_10_nm_film_percent": 9, "width_of_hyperbolic_range_eV": 0.0, "absorption_of_a_small_sphere_in_water_um2_per_um3": {"400 to 700 nm": 7.1, "700 to 1350 nm": 3.3}, "mean_interband_ε2_from_800_to_2500_nm": 47}, "structure": {"cell": {"a": 4.291, "b": 2.718, "c": 4.456}, "sites": [["Cu", "2e", 0.25, 0, 0.1839], ["Al", "2f", 0.25, 0.5, 0.6958]], "relaxed_in": "r²SCAN", "starting_structure": "a calculated one from the Alexandria database"}, "ground_state": {"method": "r²SCAN", "program": "dft", "energy_above_hull_meV_per_atom": 36, "magnetic_order": "none"}, "notes_on_the_results": {"notes": ["The free electrons' plasma energy is 5.73 eV (6.1 along a, 5.6 along b and 5.5 along c). The plasmon is given for light polarised along a, where the crystal conducts best. That polarisation's ε₁ doesn't rise through zero between 0.1 and 16 eV, so it has no plasmon there.", "Up to 8 eV, the mean ε₂ of the transitions between bands has local peaks of 65 at 0.7 eV and 46 at 1.8 eV. For light polarised along a, the ε₂ of the transitions between bands is already over 1 at 0.3 eV, the lowest energy that is looked at, so no onset is given.", "At 633 nm, depending on the polarisation, it reflects 70% along a, 66% along b and 68% along c, a contrast of 4 points.", "The absorption of a small sphere of it in water has no strong, clear peak between 0.5 and 5 eV, but rises to 95 μm² per μm³ by 5 eV. The sphere's plasmon needs ε₁ near −3.5 and a small ε₂.", "From 1.03 eV to 1.95 eV, ε₁ is negative for one polarisation and positive for another. But to count as hyperbolic it has to be larger in size than ε₂ in both, and no such range is 0.05 eV wide. Within that stretch it comes nearest at 1.34 eV, where ε is −20 + 43i along a, 11 + 36i along b and 13 + 27i along c.", "The remaining notes are on the crystal's structure and ground state.", "The crystal lies 36 meV per atom above another structure of this formula, a measured one (COD 9017528) in space group C2/m."]}, "run_times": {"this_property": ["r²SCAN single point with independent-particle optics (4 atoms, 1,078 k-points, 18 empty bands): 5.4 min on 4 vCPUs (AMD EPYC)."]}}